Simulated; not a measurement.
{"formula": "Ir2CoGa", "space_group": "P4/mmm", "property": "Mössbauer parameters", "of": {"nucleus": "193Ir"}, "method": {"name": "r²SCAN", "program": "dft", "known_error": "These runs use the DFT code's usual PAW data, as the ground state did."}, "notes": ["The hyperfine field rests on the calculated magnetic order, leaves out its orbital and dipolar parts, which can be as large, and isn't given as a value. It has hardly been tested at this nucleus, and may be several times off.", "Spin–orbit coupling is left out, which can move the gradients at and beside Ir. In our tests it moved some heavy elements' by next to nothing, and Bi's in Bi₂Se₃ by over half.", "The gradients are those of the magnetic state, whose order, uneven filling of the orbitals or slight distortion can give a site a gradient or an asymmetry that the structure's symmetry forbids.", "The remaining notes are on the crystal's structure and ground state.", "r²SCAN puts the magnetic metals Cr, Fe and Co too low in energy beside many of their compounds, so one that has been made can seem unstable, most of all where that element is among its competing phases.", "r²SCAN can give a metal moments that are too large, or that the real one lacks, and can choose the wrong order."], "caution": "The crystal's structure or ground state is in some doubt; see the notes after the results.", "values": {"sites": {"Ir": {"isomer_shift_mm_per_s": -0.72, "quadrupole_splitting_mm_per_s": -0.1, "Vzz_1e21_V_per_m2": -0.64, "asymmetry": 0, "Vzz_axis": "along c", "contact_hyperfine_field_T": null}}}, "structure": {"cell": {"a": 2.987, "c": 6.005}, "sites": [["Ir", "2g", 0, 0, 0.2498], ["Co", "1c", 0.5, 0.5, 0], ["Ga", "1d", 0.5, 0.5, 0.5]], "relaxed_in": "r²SCAN", "starting_structure": "a calculated one from the Alexandria database"}, "ground_state": {"method": "r²SCAN", "program": "dft", "energy_above_hull_meV_per_atom": 74, "magnetic_order": "ferromagnetic"}, "notes_on_the_results": {"notes": ["The parameters are for atoms at rest. Velocities are for the γ ray of 73 keV. The splitting has the sign of eQVzz, for the ground level's tabulated quadrupole moment Q of +751 mb (Stone, IAEA, INDC(NDS)-0833, 2021).", "At Ir the calculation gives a contact hyperfine field of −76.7 T, counted as positive along the crystal's net spin moment.", "By Löwdin's projections in the DFT code, Ir's d orbitals hold 8.15 electrons, and dxy + dx²−y² − (dxz + dyz)/2 − dz² is −0.01, with z along the axis of Vzz. These counts move charge from anions to cations, so they compare only between sites with like neighbours, and to about 0.03 electron. A positive imbalance makes Vzz more positive, but uneven p orbitals, which aren't counted, often outweigh it.", "The isomer shift is against Ir metal, from the density at the nucleus by a straight line that is fitted to the measured shifts of 7 sites. So few sites make the known error itself unsure, and five of them are complex ions, which we calculated in salts of our own choice.", "The remaining notes are on the crystal's structure and ground state.", "The crystal's relaxation moved far from the starting structure.", "Another structure of this formula, one built by analogy with a form of Ir₂FeGa, in space group Fm-3m, lies 41 meV per atom below the crystal."]}, "run_times": {"this_property": ["r²SCAN single point with electric field gradients (4 atoms, 18,772 k-points, spin-polarised): 96 s on 16 vCPUs (Intel Xeon).", "r²SCAN single point with electric field gradients on a coarser k-mesh as a check (4 atoms, 7,056 k-points, spin-polarised): 2.7 min on 4 vCPUs (Intel Xeon).", "r²SCAN single point (4 atoms, 3,872 k-points, spin-polarised): 1.8 min on 4 vCPUs (Intel Xeon).", "Together these used 44 vCPU-minutes."]}}